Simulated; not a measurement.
{"formula": "C8H10I2", "space_group": "C2/c", "property": "electric field gradients and quadrupole couplings", "method": {"name": "r²SCAN+rVV10", "program": "dft", "known_error": "In our tests on 74 crystals, 83 quadrupole couplings of various elements lay typically 10% from the measured ones, and within 25% four times in five, though small ones can be far off."}, "notes": ["The gradients are for atoms at rest. Vzz is the tensor's principal value of largest size. A coupling is the size of eQVzz/h, for the isotope's tabulated quadrupole moment Q (Stone, IAEA, INDC(NDS)-0833, 2021). A site's number counts its element's sites in the structure's order.", "Spin–orbit coupling is left out, which can move the gradients at and beside I. In our tests it moved some heavy elements' by next to nothing, and Bi's in Bi₂Se₃ by over half.", "Our tests had no ²H. Where water or a CH₃, NH₃ or NH₄ group turns, a measured coupling is an average, and can be far smaller.", "The remaining notes are on the crystal's structure and ground state.", "In a crystal of molecules, the gap in r²SCAN+rVV10 was typically 35 to 45% narrower than by G₀W₀ in our tests."], "caution": "Some of these results are doubtful; see the notes after them.", "structure": {"cell": {"a": 12.774, "b": 8.838, "c": 10.704, "beta": 126.41}, "sites": [["C", "8f", 0.0168, 0.1605, 0.195], ["C", "8f", 0.0196, 0.4422, 0.1954], ["C", "8f", 0.0299, 0.3, 0.4063], ["C", "8f", 0.0926, 0.0614, 0.1897], ["H", "8f", 0.0024, 0.2965, 0.0196], ["H", "8f", 0.019, 0.4575, 0.8786], ["H", "8f", 0.1169, 0.0721, 0.1088], ["H", "8f", 0.1259, 0.4471, 0.2629], ["H", "8f", 0.1368, 0.3012, 0.4826], ["I", "8f", 0.1835, 0.1262, 0.8352]], "relaxed_in": "r²SCAN+rVV10", "starting_structure": "a measured one from the Crystallography Open Database"}, "values": {"sites": {"C1": {"Vzz_1e21_V_per_m2": 2.51, "asymmetry": 0.34}, "C2": {"Vzz_1e21_V_per_m2": 0.71, "asymmetry": 0.84}, "C3": {"Vzz_1e21_V_per_m2": 0.96, "asymmetry": 0.74}, "C4": {"Vzz_1e21_V_per_m2": -2.77, "asymmetry": 0.91}, "H1": {"Vzz_1e21_V_per_m2": 2.76, "asymmetry": 0.04, "isotope": "2H", "quadrupole_coupling_size_MHz": 0.191, "highest_NQR_line_MHz": 0.145}, "H2": {"Vzz_1e21_V_per_m2": 2.78, "asymmetry": 0.02, "isotope": "2H", "quadrupole_coupling_size_MHz": 0.192, "highest_NQR_line_MHz": 0.145}, "H3": {"Vzz_1e21_V_per_m2": 2.87, "asymmetry": 0.09, "isotope": "2H", "quadrupole_coupling_size_MHz": 0.198, "highest_NQR_line_MHz": 0.153}, "H4": {"Vzz_1e21_V_per_m2": 2.71, "asymmetry": 0.01, "isotope": "2H", "quadrupole_coupling_size_MHz": 0.187, "highest_NQR_line_MHz": 0.141}, "H5": {"Vzz_1e21_V_per_m2": 2.68, "asymmetry": 0.02, "isotope": "2H", "quadrupole_coupling_size_MHz": 0.185, "highest_NQR_line_MHz": 0.14}, "I": {"Vzz_1e21_V_per_m2": 103, "asymmetry": 0.09, "Vzz_axis": "towards a neighbouring C", "isotope": "127I", "quadrupole_coupling_size_MHz": 1722, "highest_NQR_line_MHz": 516}}}, "ground_state": {"method": "r²SCAN+rVV10", "program": "dft", "energy_above_hull_meV_per_atom": 180, "magnetic_order": "none"}, "notes_on_the_results": {"notes": ["Among the atoms of I, Vzz lies along 2 different directions.", "By Löwdin's projections, I's p orbital along the axis of Vzz holds 1.13 electrons, and the two across it 1.94 each on average. These counts move charge from anions to cations, so they compare only between sites with like neighbours, and to about 0.03 electron. In our tests such counts followed large changes of a gradient, but not always those of about 10%.", "Where the asymmetry is near 1, Vzz's sign and axis say little.", "The remaining notes are on the crystal's structure and ground state.", "Its volume ends 8% smaller than in the measured structure from which it began. The calculation leaves out thermal and zero-point expansion."]}, "run_times": {"this_property": ["r²SCAN+rVV10 single point with electric field gradients (40 atoms, 84 k-points): 15 s on 16 vCPUs (AMD EPYC).", "r²SCAN+rVV10 single point (40 atoms, 84 k-points): 20 s on 16 vCPUs (AMD EPYC).", "Together these used 9.3 vCPU-minutes."]}}